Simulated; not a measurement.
{"formula": "Ba3CaNp2O9", "space_group": "C2/m", "property": "magnetic ground state among collinear orders", "method": {"name": "r²SCAN", "program": "dft", "known_error": "On compounds of Ce, Yb and the actinides in our tests, it told rightly whether a magnet has a net moment or is an antiferromagnet in 29 of 41, and gave moments to 30 of 43 that have no magnetic order."}, "notes": ["The moments are spins alone, and a site's is that within a sphere whose radius is about 0.4 of its atom's shortest bond.", "A label such as O4 counts that element's sites, in the structure's order.", "The values with spin–orbit coupling rest on a further run, with no atom moved and the spins started along c. All the others leave it out. A small change in an actinide's spin doesn't show that the coupling matters little.", "A partly filled 5f shell has several states in r²SCAN, and a calculation can end in one that is up to 0.1 eV per atom above the lowest, with another gap and another ranking of the magnetic orders. An order of the 5f electrons can distort a crystal far more here than it really does: in our tests it strained a cubic one by 3.5%.", "The moments on neptunium are the spins alone, without the orbital moment, which opposes the spin and is usually as large or larger. The real moments on neptunium, and their order, may be quite different, or they may vanish.", "r²SCAN puts the filled 5f levels of neptunium too high and the empty ones too low, so the real gap may be much wider than r²SCAN's, as it was by 1.5 to 2 eV in our tests of three dioxides.", "With spin–orbit coupling a gap in r²SCAN is usually too narrow, so it needn't be nearer the real one than the gap without."], "caution": "Some of these results are doubtful; see the notes after them.", "values": {"magnetic_order": "antiferromagnetic", "kind_of_order_is_decided_in_this_method": true, "net_moment_μB_per_formula_unit": 0.0, "site_moments_μB": {"Np": [1.77, -1.77], "O4": [0.04, -0.04], "O3": [0.04, -0.04]}, "with_spin_orbit": {"sizes_of_spin_moments_μB": {"Np": 1.63}}, "without_it_on_the_same_k_points": {"sizes_of_spin_moments_μB": {"Np": 1.77}}, "list_of_orders_from_another_structure_or_filling": [{"order": "spins opposed in 2/3 of the Np–Np pairs at 4.36 Å and 5/9 at 6.16 Å", "energy_meV_per_magnetic_atom": -180}, {"order": "spins opposed in 2/3 of the Np–Np pairs at 4.36 Å and 2/3 at 6.16 Å", "energy_meV_per_magnetic_atom": -179}, {"order": "spins opposed in 1/3 of the Np–Np pairs at 4.36 Å and 5/9 at 6.16 Å", "energy_meV_per_magnetic_atom": -179}, {"order": "spins opposed in 1/3 of the Np–Np pairs at 4.36 Å and 2/3 at 6.16 Å", "energy_meV_per_magnetic_atom": -178}, {"order": "parallel spins", "energy_meV_per_magnetic_atom": 0}, {"order": "spins opposed in all of the Np–Np pairs at 4.36 Å and none at 6.16 Å", "energy_meV_per_magnetic_atom": 98}, {"order": "the ground state's order (spins opposed in all of the Np–Np pairs at 4.36 Å and 1/3 at 6.16 Å)", "energy_meV_per_magnetic_atom": 100}]}, "structure": {"cell": {"a": 10.715, "b": 6.147, "c": 7.555, "beta": 90.15}, "sites": [["Ba", "2a", 0, 0, 0], ["Ba", "4i", 0.3396, 0, 0.3459], ["Ca", "2c", 0, 0, 0.5], ["Np", "4i", 0.3357, 0, 0.8314], ["O", "2b", 0, 0.5, 0], ["O", "4e", 0.25, 0.25, 0], ["O", "4i", 0.1848, 0, 0.6584], ["O", "8j", 0.0728, 0.264, 0.3161]], "relaxed_in": "r²SCAN", "starting_structure": "a calculated one from the Alexandria database"}, "ground_state": {"method": "r²SCAN", "program": "dft", "energy_above_hull_meV_per_atom": 45}, "notes_on_the_results": {"notes": ["By their coarse meshes of k-points, the list's energies can be several meV off.", "The crystal's relaxation began in space group P-3m1 with 15 atoms in the primitive cell, and didn't keep that symmetry.", "Spins are opposed in all of the Np–Np pairs at 4.34 Å and in all at 4.40 Å. The spins form alternating (001) layers, 2.5 to 5.0 Å apart. The pairs that O bridges at over 140° are Np–O–Np at 4.34 Å (180°) and 4.40 Å (180°), all opposed.", "This is the lowest state found from 13 collinear starts. The list's distances and energies, per Np, are from rougher runs with fewer k-points, on the structure to which parallel spins first relaxed. With the two compared states relaxed and with the full k-points, this state lies 3.6 meV per Np below parallel spins. The order that is lowest in the list ends 1.4 meV per Np above this one. The list leaves out further states, from +1.4 up. In the list, the states at 0, +98 and +100 are metals.", "This order ends lower than in the list, after a relaxation that shifts atoms by up to 0.17 Å.", "The starting structure's symmetry leaves electrons in a partly filled degenerate level, which this order's lower symmetry splits. Parallel spins weren't found with the same distortion, so the small difference between the two may hold more than a coupling of the spins.", "Spin–orbit coupling, which the search of orders leaves out, splits an f shell's levels by itself, so the real crystal may gain nothing by distorting.", "The list is from before parallel spins gained 189 meV per Np, so its differences hold much of that gain, and aren't couplings of the spins."]}}